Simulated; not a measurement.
{"formula": "Na2GeSiS4", "space_group": "Pmn2_1", "property": "Bader charges", "method": {"name": "r²SCAN, with Bader's analysis of the density", "program": "our DFT code", "known_error": "In our tests on over 100 crystals, our DFT code's and VASP's mean charges of an element differed by 0.01 e in the median, and by about 0.3 e at most, in perchlorates, where our DFT code's match a calculation with all the electrons."}, "notes": ["Sites are numbered by element in the order of the structure's list, and are given only where an element's atoms differ by 0.05 e or more.", "A Bader charge is not an oxidation state: in a salt it's usually smaller, and in an alloy it also counts how the atoms share the space.", "Our own script averages the atoms' charges, and gives any maximum of the density on a bond between two like atoms of a non-metal or metalloid to those atoms.", "The remaining notes are on the crystal's structure and ground state.", "The gap in r²SCAN is typically 20 to 30% too narrow, by our tests."], "structure": {"cell": {"a": 9.128, "b": 7.176, "c": 5.817}, "sites": [["Na", "4b", 0.2424, 0.1728, 0], ["Ge", "2a", 0, 0.7005, 0.0264], ["Si", "2a", 0, 0.3549, 0.5563], ["S", "2a", 0, 0.3899, 0.9265], ["S", "2a", 0, 0.6383, 0.4291], ["S", "4b", 0.1951, 0.2099, 0.4797]], "relaxed_in": "r²SCAN", "starting_structure": "a calculated one from the Alexandria database"}, "values": {"mean_charges_e": {"Na": 0.86, "Ge": 0.88, "Si": 2.67, "S": -1.32}, "charges_of_unlike_sites_e": {"S1": -1.23, "S2": -1.26, "S3": -1.39}, "mean_basin_volumes_Å3": {"Na": 9.9, "Ge": 24.4, "Si": 6.0, "S": 35.1}}, "ground_state": {"method": "r²SCAN", "program": "our DFT code", "energy_above_hull_meV_per_atom": 64, "magnetic_order": "none"}, "run_times": {"this_property": ["Our DFT code, r²SCAN single point with Bader charges (16 atoms, 96 k-points): 52 s on 4 vCPUs (Intel Xeon)."]}}